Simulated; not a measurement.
{"formula": "Mg2ZnN2", "space_group": "I4/mmm", "property": "relaxed structure and formation energy", "method": {"name": "r²SCAN", "program": "dft", "known_error": "On compounds other than oxides and halides in our tests, it missed measured formation enthalpies by 0.06 eV per atom and volumes by 1.6% on average. Its competing phases and elements may have used one too. Put on one zero, their energies agreed within 0.13 meV per atom in nine of ten, but about one magnetic run in fifty ended in another state."}, "notes": ["A learned potential took the relaxation's first steps, and DFT finished it. No distortion of lower symmetry was looked for, except any that an order of spins or orbitals brings, so the crystal may be unstable against one.", "The hull is built from a list of measured and predicted phases of these elements, in the same method. Most of those were relaxed by a learned potential and then loosely by DFT, which in a few left the potential's cell as it was.", "The formation energy is relative to hcp Mg, hcp Zn and N₂ molecules."], "structure": {"cell": {"a": 3.128, "c": 12.132}, "sites": [["Mg", "4e", 0, 0, 0.3277], ["Zn", "2a", 0, 0, 0], ["N", "4e", 0, 0, 0.1504]], "relaxed_in": "r²SCAN", "before_relaxation": {"source": "a calculated one, made by putting other elements into a structure from the Materials Project or the Crystallography Open Database and relaxing it with the learned potential PET-OMat", "space_group": "I4/mmm", "cell": {"a": 3.153, "c": 12.251}, "sites": [["Mg", "4e", 0, 0, 0.3279], ["Zn", "2a", 0, 0, 0], ["N", "4e", 0, 0, 0.1505]]}}, "values": {"formation_energy_eV_per_atom": -0.611, "energy_above_hull_meV_per_atom": 62, "cohesive_energy_eV_per_atom": 3.5, "band_gap_eV": 0.74, "gap_is_direct": false, "least_direct_gap_eV": 0.84, "density_g_per_cm3": 3.97, "volume_Å3_per_atom": 11.87, "magnetic_order": "none", "dimensions_of_bonding": 3, "is_polar": false, "nearest_neighbours_Å": {"Zn–N": 1.82, "Mg–N": 2.15}, "neighbours": {"Mg": "5 N (1 at 2.15 and 4 at 2.23 Å) [MgN₅ square pyramid]", "Zn": "2 N at 1.82 Å (180° apart)", "N": "1 Zn at 1.82 Å and 5 Mg (1 at 2.15 and 4 at 2.23 Å)"}, "shortest_distances_of_other_pairs_Å": {"Mg–Mg": 2.91, "Mg–Zn": 3.04, "Zn–Zn": 3.13}, "lowest_mixture_of_other_formulas": [{"formula": "Mg5Zn4N6", "space_group": "Cm", "share_of_atoms": 0.75, "formation_energy_eV_per_atom": -0.567, "structure_is_from": "our own calculations"}, {"formula": "Mg3N2", "space_group": "Ia-3", "share_of_atoms": 0.25, "formation_energy_eV_per_atom": -0.922, "structure_is_from": "the Materials Project"}], "energy_above_that_mixture_meV_per_atom": 45}, "notes_on_the_results": {"notes": ["Through its 5 N, Mg shares edges with 8 Mg, and corners with 4 Mg (Mg–N–Mg 166°). That count leaves out Zn.", "The crystal lies 62 meV per atom above another structure of this formula, one from our own calculations in space group I4/mmm too but with its atoms arranged differently. That structure has a formation energy of −0.673 eV per atom and 15.9 Å³ per atom, and is listed with 5 atoms in its primitive cell. On its own mesh of k-points, that structure's gap is 1.8 eV in r²SCAN.", "The relaxed crystal is itself among the listed phases, one built by analogy with a form of Ca₂ZnN₂.", "No moments survive from a start with parallel spins.", "The band gap is indirect, from a point near k = (0.17, 0, 1) to a point near k = (0.44, 0, 1). The least direct gap lies at a point near k = (0.44, 0, 1). Here k is in the reciprocal axes of the conventional cell.", "At its size, the gap in r²SCAN is typically 20 to 40% too narrow, by our tests, and can be under half the real one."]}, "run_times": {"relaxation_and_ground_state": ["r²SCAN single point, 3 runs (5 atoms): from 4 s (800 k-points) to 5 s (144 k-points, spin-polarised) on 4 vCPUs, summing to 13 s.", "r²SCAN relaxation (5 atoms, 400 k-points, 5 steps): 10 s on 4 vCPUs (Intel Xeon Platinum 8259CL).", "r²SCAN single point with band energies, 2 runs (5 atoms, 400 k-points): 7 s (bands at 15 k-points) and 8 s (bands at 174 k-points) on 4 vCPUs.", "Together these used 2.5 vCPU-minutes."]}}